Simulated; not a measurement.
{"formula": "FeInCr2O8", "space_group": "C2/m", "property": "relaxed structure and formation energy", "method": {"name": "r²SCAN+U (U = 2.5 eV on Fe and 1 eV on Cr)", "program": "dft", "known_error": "On oxides and halides with a U in our tests, it missed measured formation enthalpies by 0.03 eV per atom and volumes by 1% on average. Its competing phases and elements may have used any of our builds. Put on one zero, their energies agreed within 0.13 meV per atom in nine of ten, but about one magnetic run in fifty ended in another state."}, "notes": ["A learned potential took the relaxation's first steps, and DFT finished it. No distortion of lower symmetry was looked for, except any that an order of spins or orbitals brings, so the crystal may be unstable against one.", "The hull is built from a list of measured and predicted phases of these elements, in the same method. Most of those were relaxed by a learned potential and then loosely by DFT, which in a few left the potential's cell as it was.", "The energies of the metals with a U, and of O₂, F₂ and Cl₂, each have a shift that is fitted to measured formation enthalpies.", "A label such as O1 counts that element's sites, in the structure's order.", "Through its 6 O, Fe shares edges with 2 In, and corners with 6 Cr. Through its 6 O, In shares edges with 2 Fe, and corners with 6 Cr. Through its 4 O, Cr shares corners with 3 Fe and 3 In.", "The formation energy is relative to Fe's fitted energy, tetragonal In, Cr's fitted energy and O₂'s fitted energy.", "Our list of phases has no other structure of this formula, so none was compared.", "In our tests on oxides, the gap in r²SCAN with a U missed measured ones by 0.5 eV on average, and was about as often too wide as too narrow.", "r²SCAN+U can choose the wrong magnetic order, or give one to a crystal that really has none."], "caution": "Some of these results are doubtful; see the notes after them.", "structure": {"cell": {"a": 8.377, "b": 5.595, "c": 6.502, "beta": 90.92}, "sites": [["Fe", "2a", 0, 0, 0], ["In", "2c", 0, 0, 0.5], ["Cr", "4i", 0.358, 0, 0.2459], ["O", "4i", 0.2293, 0, 0.0508], ["O", "4i", 0.2519, 0, 0.4576], ["O", "8j", 0.0271, 0.2423, 0.7618]], "relaxed_in": "r²SCAN+U (U = 2.5 eV on Fe and 1 eV on Cr)", "before_relaxation": {"source": "a calculated one from the Open Quantum Materials Database", "space_group": "C2/m", "cell": {"a": 8.057, "b": 5.672, "c": 6.439, "beta": 90.24}, "sites": [["Fe", "2a", 0, 0, 0], ["In", "2c", 0, 0, 0.5], ["Cr", "4i", 0.3646, 0, 0.2401], ["O", "4i", 0.246, 0, 0.0259], ["O", "4i", 0.269, 0, 0.4714], ["O", "8j", 0.0161, 0.2352, 0.7673]]}}, "values": {"formation_energy_eV_per_atom": -1.724, "energy_above_hull_meV_per_atom": 88, "band_gap_eV": 0.06, "gap_is_direct": false, "least_direct_gap_eV": 0.16, "density_g_per_cm3": 4.39, "volume_Å3_per_atom": 12.69, "magnetic_order": "ferrimagnetic", "kind_of_order_is_decided_in_this_method": false, "net_moment_μB_per_formula_unit": 3.0, "dimensions_of_bonding": 3, "is_polar": false, "nearest_neighbours_Å": {"Cr–O": 1.65, "Fe–O": 1.94, "In–O": 2.13}, "neighbours": {"Fe": "6 O (2 at 1.94 and 4 at 2.07 Å) [FeO₆ octahedron, angles 82 to 98°]", "In": "6 O (2 at 2.13 and 4 at 2.19 Å) [InO₆ octahedron, angles 77 to 103°]", "Cr": "4 O (2 at 1.65 and 2 at 1.73 Å) [CrO₄ tetrahedron]", "O1": "1 Cr at 1.65 Å and 1 Fe at 1.94 Å (Cr–O–Fe 140°)", "O2": "1 Cr at 1.65 Å and 1 In at 2.13 Å (Cr–O–In 131°)", "O3": "1 Cr at 1.73 Å, 1 Fe at 2.07 Å and 1 In at 2.19 Å"}, "shortest_distances_of_other_pairs_Å": {"Fe–In": 3.25, "Fe–Cr": 3.38, "In–Cr": 3.45}, "lowest_mixture_of_other_formulas": [{"formula": "Fe2Cr3O12", "space_group": "Pbcn", "share_of_atoms": 0.472, "formation_energy_eV_per_atom": -1.631, "structure_is_from": "the Materials Project"}, {"formula": "CrO2", "space_group": "P4_2/mnm", "share_of_atoms": 0.25, "formation_energy_eV_per_atom": -2.077, "structure_is_from": "the Materials Project"}, {"formula": "In2O3", "space_group": "Ia-3", "share_of_atoms": 0.208, "formation_energy_eV_per_atom": -1.94, "structure_is_from": "the Materials Project"}, {"formula": "Fe2O3", "space_group": "R-3c", "share_of_atoms": 0.069, "formation_energy_eV_per_atom": -1.703, "structure_is_from": "the Materials Project"}], "energy_above_that_mixture_meV_per_atom": 88}, "notes_on_the_results": {"notes": ["The magnetic order is undecided, since the lowest states are too close to rank with confidence.", "In its magnetic order, a distortion shifts atoms by up to 0.01 Å, which is averaged out in the structure that is given.", "Occupations of the d shells' natural orbitals, out of 1 for each spin, with U = 1 eV on Cr and 2.5 eV on Fe: Fe, majority 1.00, 0.99 × 3, 0.98 and minority 0.25 × 2, 0.22, 0.10, 0.04; Cr, majority 0.88, 0.50, 0.43, 0.39, 0.37 and minority 0.39, 0.36 × 2, 0.33, 0.28.", "The electrons with a U may settle in several states, and this is the lowest that a search found in this cell.", "The band gap is indirect, from a point near k = (0.4, 0.26, −0.1) to a point near k = (0.44, 0.02, −0.49). Both edges of the gap belong to the minority spin. The least direct gap within one spin lies at a point near k = (0.53, 0, 0.35). Here k is in the reciprocal axes of the conventional cell."]}, "run_times": {"relaxation_and_ground_state": ["The learned potential PET-OMat, first guess at the structure, which DFT may not use (12 atoms): 10 s on 4 vCPUs (AMD EPYC).", "r²SCAN+U single point, 10 runs (12 atoms): from 12 s (144 k-points, light settings) to 32 s (144 k-points, spin-polarised, light settings) on 4 vCPUs (AMD EPYC), summing to 3.4 min.", "r²SCAN+U single point, 29 runs (spin-polarised): from 11 s (12 atoms, 192 k-points, light settings) to 63 s (24 atoms, 108 k-points, light settings) on 16 vCPUs (AMD EPYC), summing to 9.4 min.", "r²SCAN+U search for the lowest filling of the orbitals, 2 runs (12 atoms, 18 k-points, spin-polarised, light settings): 21 s to 6.5 min each on 4 vCPUs (AMD EPYC).", "r²SCAN+U relaxation, 8 runs (spin-polarised): from 24 s (12 atoms, 288 k-points, 2 steps) to 1.9 min (12 atoms, 144 k-points, 22 steps) on 16 vCPUs (AMD EPYC), summing to 5.9 min.", "r²SCAN+U single point with band energies, 3 runs (12 atoms, 576 k-points, spin-polarised): from 25 s (bands at 76 k-points) to 58 s (bands at 371 k-points) on 16 vCPUs (AMD EPYC), summing to 1.9 min.", "Together these used 5.3 vCPU-hours."]}}